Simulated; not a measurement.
{"film": "amorphous SiOCN with 11% H", "guest": "Ta", "charge": "0", "method": "Plane-wave PAW DFT in our DFT code, at Γ, in fixed periodic cells with one added atom of the guest. Many starts were proposed by a learned potential, and r²SCAN found every structure here, with a cutoff of 330 eV, coarse grids and a held total spin. Energies are single points at those structures, with a free spin and the program's search for lower electronic states, in r²SCAN, r²SCAN+rVV10 and PBEsol at 570 eV, and in HSE06 and DD-PBE0 at 510 eV. (The cutoffs are smooth, and the program's warnings quote their upper ends, 10% higher.) Another method may prefer another site, spin or path than r²SCAN's. DD-PBE0 is PBE0 with 1/ε∞ of exact exchange, here 0.36. A full shell with a wide gap was tested for a magnetic state only in r²SCAN. There is no spin–orbit coupling, and no thermal or zero-point term. A cell's highest filled and lowest empty Kohn–Sham levels are given where they lie at the guest, shifted for its images, which can put them outside the gap.", "cells": "The film is modelled by 5 periodic cells, with no surface, which were chosen from 12 for a low energy and a wide gap. Each was built from chosen groups, with no dangling bond, by Wooten, Winer and Weaire's bond switching on our own rough springs, at a chosen 2.25 g/cm³, so its chemistry is assumed, and a deposited film has more defects. The learned potential PET-MAD-S 1.6 then relaxed each, with or without a brief anneal, and kept whichever of 40 or more local disturbances lowered it, and r²SCAN+rVV10 relaxed it to zero stress. This record uses 3 of them.", "check_against_measurements": "This film and charge haven't been checked. In the method's main check, which it missed, singly charged ions' barriers in SiO₂ and As₂Se₃ were about a quarter too low. Six looser comparisons were from 56% too low to 31% too high, and four disputed or doubtful measurements were missed by factors of 2 to 9.", "known_errors": "Cells' barriers scatter by a median 21% of their mean. A missed chain leaves a barrier too high, and a missed site too low. Searched twice as hard from another seed, 11 barriers under 2.8 eV moved by a mean of 7% (37% at worst). Higher ones are usually too high: 11 moved by a mean of 12% (39% at worst), mostly downwards. The RPA, at r²SCAN's structures, differed from 113 full shells' barriers by a mean of 4%, and VASP's r²SCAN from 14 barriers by 1%. In cells four times as large, 9 barriers at charge +1 moved by a mean of 1.4%, and 3 other saddles weren't found again. Real films have rarer and deeper traps, and other defects, than a few small cells do.", "film_alone": {"atoms_in_a_cell": {"Si": 40, "O": 40, "N": 18, "C": 10, "H": 14}, "density_g_per_cm3": 2.35, "r²SCAN_permittivity_at_Γ_as_a_median_of_three_cells": {"static": 4.79, "optical": 2.75}, "gap_at_Γ_eV": {"r²SCAN": 4.75, "r²SCAN+rVV10": 4.66, "PBEsol": 4.15, "HSE06": 5.63, "DD-PBE0": 7.36}}, "definitions": "A cell's barrier is the highest top on the lowest chain of hops found that takes the guest from its lowest site to a site at least 10 Å away, and counts from the lowest site. The search, in r²SCAN, pulled the guest from the low sites in many directions, ran elastic bands between some of them, converged the saddles that mattered, and relaxed to both sides of each. The other methods were run only at the first site and r²SCAN's one or two highest tops, so they can miss their own highest. It's that atom's own barrier, with no field and no other defect. The charge is the whole cell's, and the barrier has no correction for its images. The film's strain energy is that of its atoms as they stand, with the guest taken away, over the untouched film. Its lasting change compares the last site with the first, each emptied and relaxed. Two of the film's atoms count as bonded up to 0.33 Å over their covalent radii's sum, unless both are Si, Ge, B or P and they share two or more N, O or C neighbours. A bond is listed as broken or made only if their distance also changes by over 0.5 Å, and a metal's contacts with metals, Si or Ge aren't listed.", "this_charge's_mean_energy_over_the_stablest_at_mid-gap_eV": {"r²SCAN": 0.0, "HSE06": 0.0}, "methods_spread_percent_of_r²SCAN's": 9, "methods_agree_on_the_cells'_order": true, "rates": {"about": "log₁₀ of the rate a second of such a move, from each method's mean barrier, with an assumed prefactor of 10¹³ a second, no field, and the film and the charge unchanged. An error of 0.2 eV is 1.5 powers of ten at 400 °C.", "100 °C": {"r²SCAN": -61.7, "r²SCAN+rVV10": -61.0, "PBEsol": -57.4, "HSE06": -62.8, "DD-PBE0": -64.3, "r²SCAN's_slowest_and_fastest_cells": [-69.8, -50.7]}, "400 °C": {"r²SCAN": -28.4, "r²SCAN+rVV10": -28.0, "PBEsol": -26.0, "HSE06": -29.0, "DD-PBE0": -29.8, "r²SCAN's_slowest_and_fastest_cells": [-32.9, -22.3]}}, "by_cell": {"cell 1": {"search": "9 paths that a learned potential proposed, 530 pulls (141 of them drawing together atoms of the film that had lost a bond) and 22 bands met 397 sites and 52 converged saddles, in 26,150 force calls, of which the last 7,910 gained little or nothing.", "r²SCAN": {"lowest_site": {"film's_bonds_changed": {"broken": {"N–H": 2}}, "neighbours_Å": "H 1.75, H 1.77, N 1.98, N 2.04, O 2.71", "guest's_Bader_charge_e": 2.09, "cell's_moment_μB": 1.0, "guest's_Hirshfeld_moment_μB": 0.77, "highest_filled_level": {"over_the_film's_valence_edge_eV": 1.85, "share_on_the_guest": 0.57}, "lowest_empty_level": {"over_the_film's_valence_edge_eV": 3.56, "share_on_the_guest": 0.54}, "film's_strain_energy_eV": 10.26, "atoms_within_3.6_Å_of_the_guest_xyz": "H 0.13 -0.78 1.56; H -1.00 -1.12 -0.94; N -0.90 1.29 1.21; N 1.38 1.05 -1.07; O 1.41 -2.31 0.01; Si 2.95 1.07 -0.32; Si -1.90 2.50 0.52; Si -0.53 1.13 2.95; Si 0.98 1.54 -2.70; O -0.55 1.07 -3.07; Si 2.72 -1.84 0.90; H -0.21 -2.71 2.09; H -1.54 -0.92 3.03; O -1.24 3.23 -0.79; N 3.52 -0.38 0.47"}, "highest_top": {"distance_from_the_lowest_site_Å": 9.1, "film's_bonds_changed_since_then": {"broken": {"Si–C": 1}, "made": {"Si–H": 1}}, "neighbours_Å": "H 1.72, H 1.87, C 2.05, O 2.10", "guest's_Bader_charge_e": 2.06, "cell's_moment_μB": 1.0, "guest's_Hirshfeld_moment_μB": 0.84, "lowest_empty_level": {"over_the_film's_valence_edge_eV": 1.78, "share_on_the_guest": 0.63}, "film's_strain_energy_eV": 12.98, "atoms_within_3.6_Å_of_the_guest_xyz": "H 0.63 0.82 -1.37; H 0.98 -1.39 -0.79; C 1.36 -0.64 1.39; O -2.07 -0.33 0.14; H 1.02 0.16 2.10; H 2.29 -0.21 0.99; H -0.68 2.30 1.59; O -2.04 2.08 0.07; O -0.74 -1.28 -2.65; Si 2.33 -1.30 -1.59; N 0.03 2.33 2.33; Si -3.13 0.97 -0.33; O 3.00 0.16 -1.44; Si -2.94 -1.80 0.27; O -1.88 -2.90 0.70"}, "hops": [{"top_eV": 2.0, "neighbours_at_the_top_Å": "H 1.66, H 1.73, N 1.95, N 2.06", "next_site_eV": 1.77, "neighbours_there_Å": "H 1.69, H 1.74, N 1.97, N 2.02", "guest_moves_Å": 0.8, "film's_largest_move_Å": 3.3}, {"top_eV": 2.25, "neighbours_at_the_top_Å": "H 1.72, H 1.73, N 1.99, N 2.01, O 2.46", "next_site_eV": 0.85, "neighbours_there_Å": "H 1.76, H 1.77, N 1.99, N 2.21, O 2.23, O 2.35, O 2.42", "guest_moves_Å": 1.9, "film's_largest_move_Å": 2.4}, {"top_eV": 3.07, "neighbours_at_the_top_Å": "H 1.66, H 1.76, N 2.10, O 2.16, O 2.23, O 2.31", "next_site_eV": 1.0, "neighbours_there_Å": "H 1.76, H 1.77, N 2.08, O 2.19, O 2.25, O 2.29, N 2.37", "guest_moves_Å": 0.5, "film's_largest_move_Å": 2.9, "lesser_sites_passed": 1}, {"top_eV": 5.29, "neighbours_at_the_top_Å": "H 1.70, H 1.72, O 2.14, N 2.26, N 2.27, C 2.53", "next_site_eV": 4.3, "neighbours_there_Å": "H 1.72, H 1.91, O 2.13, C 2.25, O 2.31, N 2.39, N 2.49", "guest_moves_Å": 3.7, "film's_largest_move_Å": 3.0, "lesser_sites_passed": 1}, {"top_eV": 5.24, "neighbours_at_the_top_Å": "H 1.71, H 1.79, C 2.07, H 2.11, O 2.22, N 2.45, O 2.58", "next_site_eV": 4.75, "neighbours_there_Å": "H 1.74, H 1.78, C 2.10, H 2.20, O 2.21, O 2.33, O 2.43, N 2.46", "guest_moves_Å": 1.5, "film's_largest_move_Å": 1.1}, {"neighbours_at_the_top_Å": "H 1.72, H 1.87, C 2.05, O 2.10", "next_site_eV": 4.13, "neighbours_there_Å": "H 1.76, O 2.18, N 2.20, C 2.27, N 2.34, O 2.46", "guest_moves_Å": 3.0, "film's_largest_move_Å": 2.0, "lesser_sites_passed": 1}], "film's_bonds_changed_at_the_end": {"broken": {"Si–C": 1}, "made": {"Si–H": 1}}, "lasting_change_in_the_film_eV": 4.11}}, "cell 2": {"search": "9 paths that a learned potential proposed, 322 pulls (111 of them drawing together atoms of the film that had lost a bond) and 7 bands met 181 sites and 44 converged saddles, in 13,485 force calls, of which the last 7,365 gained little or nothing.", "r²SCAN": {"lowest_site": {"film's_bonds_changed": {"broken": {"N–H": 2}}, "neighbours_Å": "H 1.74, H 1.76, N 2.00, N 2.04, O 2.39", "guest's_Bader_charge_e": 2.03, "cell's_moment_μB": 1.0, "guest's_Hirshfeld_moment_μB": 0.85, "highest_filled_level": {"over_the_film's_valence_edge_eV": 1.8, "share_on_the_guest": 0.62}, "lowest_empty_level": {"over_the_film's_valence_edge_eV": 3.87, "share_on_the_guest": 0.43}, "film's_strain_energy_eV": 10.08, "atoms_within_3.6_Å_of_the_guest_xyz": "H -1.55 0.74 -0.26; H 0.21 1.22 -1.26; N -0.32 -1.82 -0.77; N 1.12 0.73 1.54; O 0.81 -1.77 1.40; Si 1.70 -0.73 2.26; H 1.68 1.42 -2.00; Si 0.36 -2.95 0.36; O -1.24 1.24 2.62; Si 0.28 1.81 2.60; Si -1.31 -2.03 -2.16"}, "highest_top": {"distance_from_the_lowest_site_Å": 9.4, "film's_bonds_changed_since_then": {"broken": {"Si–C": 1, "Si–O": 1, "Si–N": 1}, "made": {"N–H": 2}}, "neighbours_Å": "O 1.99, N 2.00, N 2.29, C 2.36, Si 2.37, N 2.55, O 2.80", "guest's_Bader_charge_e": 2.01, "cell's_moment_μB": 1.0, "guest's_Hirshfeld_moment_μB": 0.57, "highest_filled_level": {"over_the_film's_valence_edge_eV": 2.56, "share_on_the_guest": 0.46}, "lowest_empty_level": {"over_the_film's_valence_edge_eV": 3.57, "share_on_the_guest": 0.26}, "film's_strain_energy_eV": 13.24, "atoms_within_3.6_Å_of_the_guest_xyz": "O 0.59 1.34 -1.34; N -1.65 -0.20 -1.12; N -0.84 1.69 1.30; C -1.26 -1.63 1.14; Si 0.98 -2.15 -0.26; N 1.96 -0.93 -1.35; O 1.77 1.46 1.60; Si 1.63 0.53 -2.25; Si -2.36 -1.54 -0.30; H -1.20 1.38 2.20; H 2.22 -0.96 1.56; H -1.82 -1.31 2.03; H -0.82 -2.59 1.38; Si 0.62 2.62 1.68; Si -2.28 0.13 -2.65; Si -2.20 2.69 0.55; N -1.38 3.19 -0.90; O 0.49 -3.33 -1.28"}, "hops": [{"top_eV": 3.23, "neighbours_at_the_top_Å": "H 1.75, N 1.95, H 2.00, N 2.43, O 2.54", "next_site_eV": 0.08, "neighbours_there_Å": "H 1.73, H 1.75, N 2.03, N 2.14, O 2.23", "guest_moves_Å": 2.2, "film's_largest_move_Å": 2.5, "lesser_sites_passed": 3}, {"top_eV": 4.48, "neighbours_at_the_top_Å": "H 1.75, O 1.91, N 2.08, O 2.39, Si 2.41, C 2.44, N 2.62", "next_site_eV": 1.39, "neighbours_there_Å": "O 1.91, N 2.09, C 2.27, C 2.29, O 2.37, Si 2.59, N 2.90", "guest_moves_Å": 5.2, "film's_largest_move_Å": 2.6, "lesser_sites_passed": 7}, {"top_eV": 4.44, "neighbours_at_the_top_Å": "O 1.93, C 2.05, Si 2.40, Si 2.42, O 2.81", "next_site_eV": 2.1, "neighbours_there_Å": "O 1.92, C 2.18, C 2.33, Si 2.35, Si 2.47", "guest_moves_Å": 2.3, "film's_largest_move_Å": 2.6, "lesser_sites_passed": 6}, {"top_eV": 4.43, "neighbours_at_the_top_Å": "H 1.75, O 1.93, C 2.21, O 2.33, Si 2.41, O 2.44, C 2.64", "next_site_eV": 2.19, "neighbours_there_Å": "H 1.78, O 1.94, C 2.18, O 2.18, Si 2.46, O 2.48", "guest_moves_Å": 2.7, "film's_largest_move_Å": 1.6, "lesser_sites_passed": 2}, {"top_eV": 4.68, "neighbours_at_the_top_Å": "H 1.76, H 1.89, C 1.98, O 1.99, O 2.20, Si 2.41, H 2.44, O 2.55", "next_site_eV": 0.73, "neighbours_there_Å": "H 1.79, N 2.07, C 2.18, O 2.29, O 2.39, N 2.41, Si 2.47", "guest_moves_Å": 4.3, "film's_largest_move_Å": 1.9, "lesser_sites_passed": 7}, {"top_eV": 4.71, "neighbours_at_the_top_Å": "O 1.99, N 2.00, N 2.29, C 2.36, Si 2.37, N 2.55, O 2.80", "next_site_eV": 4.02, "neighbours_there_Å": "N 1.96, O 1.99, N 2.10, N 2.13, O 2.47, Si 2.57", "guest_moves_Å": 3.3, "film's_largest_move_Å": 2.9, "lesser_sites_passed": 5}], "film's_bonds_changed_at_the_end": {"broken": {"Si–O": 1, "Si–N": 1}, "made": {"N–H": 2}}, "lasting_change_in_the_film_eV": 0.0}}, "cell 3": {"search": "8 paths that a learned potential proposed, 620 pulls (222 of them drawing together atoms of the film that had lost a bond) and 22 bands met 387 sites and 49 converged saddles, in 32,062 force calls, of which the last 7,933 gained little or nothing.", "r²SCAN": {"first_site": {"film's_bonds_changed": {"broken": {"Si–O": 5, "Si–C": 1, "C–H": 1}, "made": {"Si–C": 2, "Si–O": 2}}, "neighbours_Å": "H 1.79, O 1.93, O 1.93, O 1.97, O 2.38, Si 2.48", "guest's_Bader_charge_e": 2.35, "cell's_moment_μB": 1.0, "guest's_Hirshfeld_moment_μB": 0.31, "highest_filled_level": {"over_the_film's_valence_edge_eV": 2.2, "share_on_the_guest": 0.26}, "lowest_empty_level": {"over_the_film's_valence_edge_eV": 3.66, "share_on_the_guest": 0.31}, "film's_strain_energy_eV": 12.24, "atoms_within_3.6_Å_of_the_guest_xyz": "H 1.22 -0.64 -1.14; O -0.06 -1.07 1.60; O -1.84 0.55 -0.17; O 0.28 1.80 -0.77; O 1.98 1.03 0.82; Si -0.67 -1.47 -1.89; Si 1.59 2.40 -0.08; H -1.53 2.66 0.68; Si -2.77 0.73 -1.51; C -1.87 -0.34 -2.80; O -2.82 -1.65 1.01; Si -0.09 -2.36 2.59; N 3.14 -1.41 1.02"}, "highest_top": {"distance_from_the_lowest_site_Å": 7.5, "film's_bonds_changed_since_then": {"broken": {"Si–C": 3, "Si–O": 2, "C–H": 1}, "made": {"Si–O": 5, "Si–C": 1, "C–H": 1}}, "neighbours_Å": "H 1.79, C 2.11, O 2.18, N 2.43, O 2.45, N 2.47", "guest's_Bader_charge_e": 1.7, "cell's_moment_μB": 1.0, "guest's_Hirshfeld_moment_μB": 1.38, "lowest_empty_level": {"over_the_film's_valence_edge_eV": 3.61, "share_on_the_guest": 0.64}, "film's_strain_energy_eV": 7.67, "atoms_within_3.6_Å_of_the_guest_xyz": "H -1.18 1.20 -0.61; C 1.45 1.27 -0.87; O -1.72 -1.31 0.21; N -1.59 0.61 1.74; O 1.66 -1.74 -0.45; N 0.31 -0.67 -2.36; H -1.84 1.30 1.02; H 0.94 2.23 -0.93; Si 0.75 -2.26 -1.79; Si 1.62 0.55 -2.52; Si -2.59 -0.83 1.53; Si -2.28 -2.11 -1.14; Si 2.93 1.81 0.02; Si -1.11 -0.45 -3.32; N -2.53 -0.90 -2.35"}, "hops": [{"top_eV": 4.42, "neighbours_at_the_top_Å": "H 1.81, O 1.90, N 2.22, O 2.29, O 2.54", "next_site_eV": 1.06, "neighbours_there_Å": "H 1.77, O 1.90, C 2.23, O 2.43, Si 2.54, O 2.61", "guest_moves_Å": 3.1, "film's_largest_move_Å": 2.4, "lesser_sites_passed": 1}, {"top_eV": 5.37, "top_is": "the highest point of a pull or a band, as no saddle converged", "neighbours_at_the_top_Å": "O 1.91, O 2.14, C 2.29, Si 2.31", "next_site_eV": 1.87, "neighbours_there_Å": "O 1.88, C 2.12, O 2.19, Si 2.46, Si 2.92", "guest_moves_Å": 0.9, "film's_largest_move_Å": 2.7, "lesser_sites_passed": 3}, {"top_eV": 4.7, "neighbours_at_the_top_Å": "O 1.75, C 2.14, O 2.40, Si 2.58", "next_site_eV": 2.44, "neighbours_there_Å": "O 1.89, C 2.17, Si 2.65, N 2.67, Si 2.67", "guest_moves_Å": 1.7, "film's_largest_move_Å": 3.6, "lesser_sites_passed": 3}, {"top_eV": 5.99, "neighbours_at_the_top_Å": "C 2.16, O 2.27, O 2.64, N 2.77, O 2.80", "next_site_eV": 4.15, "neighbours_there_Å": "H 1.76, C 2.10, O 2.21, C 2.27, O 2.37, N 2.39, N 2.89", "guest_moves_Å": 3.6, "film's_largest_move_Å": 3.0, "lesser_sites_passed": 11}, {"top_eV": 6.13, "neighbours_at_the_top_Å": "H 1.79, C 2.11, O 2.18, N 2.43, O 2.45, N 2.47", "next_site_eV": 3.48, "neighbours_there_Å": "H 1.80, C 1.97, N 2.32, O 2.45, Si 2.54, O 2.62", "guest_moves_Å": 1.1, "film's_largest_move_Å": 1.9}, {"top_eV": 5.5, "top_is": "the highest point of a pull or a band, as no saddle converged", "neighbours_at_the_top_Å": "C 1.89, O 1.95, Si 2.58", "next_site_eV": 4.76, "neighbours_there_Å": "C 1.89, O 1.98, O 2.17, O 2.31, Si 2.47", "guest_moves_Å": 3.4, "film's_largest_move_Å": 3.4, "lesser_sites_passed": 5}], "film's_bonds_changed_at_the_end": {"broken": {"Si–C": 4, "Si–O": 3}, "made": {"Si–O": 5, "Si–C": 1, "C–H": 1}}, "lasting_change_in_the_film_eV": 2.42}}}, "doubts": ["Some of these results are doubtful; see the notes after them."], "notes_on_the_results": {"doubts": ["In cell 1 the guest leaves the film damaged, so a lower way probably exists, which may be a collective one.", "At the highest top in cell 3, in r²SCAN, r²SCAN+rVV10, PBEsol, HSE06 and DD-PBE0, an electron lies in the film, away from the guest.", "At the highest top in cell 3, the state in PBEsol has a moment of about 2 μB, but the structure was found with 1.", "At the highest top in cell 3, the program questions the state or energy in DD-PBE0 (unconfirmed_state).", "In cell 3 the guest leaves the film damaged, so a lower way probably exists, which may be a collective one."]}, "run_times": ["further relaxations at one charge, in r²SCAN at the searches' cutoff, in our DFT code, 3 runs (123 atoms): 152 to 186 s each on one H100.", "a stretch of the search for hops, in r²SCAN at the searches' cutoff, in our DFT code, 8 runs (123 atoms): 801 to 4,232 s each on one H100.", "searches for saddles and their ends with a learned potential, and not DFT, 6 runs (123 atoms): 367 to 899 s each on one shared H100.", "saddles from proposed paths, in r²SCAN at the searches' cutoff, in our DFT code, 3 runs (123 atoms): 488 to 607 s each on one H100.", "a stretch of the search for hops, in r²SCAN at the searches' cutoff, in our DFT code (123 atoms): 7,897 s on 16 vCPUs (Intel Xeon 6975P-C).", "bands that could complete a lower chain, in r²SCAN at the searches' cutoff, in our DFT code (123 atoms): 227 s on one H100.", "single points in r²SCAN, with the search for lower states, in our DFT code, 11 runs (122 to 123 atoms): 111 to 1,357 s each on 8 vCPUs (AMD EPYC 9755).", "single points in r²SCAN, then r²SCAN+rVV10, then PBEsol, with the search for lower states, in our DFT code, 8 runs (123 atoms): 195 to 566 s each on 8 vCPUs (AMD EPYC 9755).", "single points in HSE06, then DD-PBE0, with the search for lower states, in our DFT code, 8 runs (123 atoms): 31 to 89 s each on one H100.", "relaxations of the film with the guest taken out, in r²SCAN at the searches' cutoff, in our DFT code, 3 runs (122 atoms): 511 to 732 s each on 4 vCPUs (AMD EPYC 9755)."]}